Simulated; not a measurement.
{"formula": "CuSCN", "space_group": "P6_3mc", "property": "point defect", "of": {"defect": "Mg on Cu's site"}, "method": {"name": "HSE06 supercell at one k-point, with the atoms held where r²SCAN left them after a search in PBEsol, and corrected for its size", "program": "VASP 6.6.1, with our DFT code for the band gap and the permittivities, and pydefect 0.10.1 for the correction", "known_error": "Twenty donors' levels were 0.13 eV from measured ones on average, but the eight deeper than 0.1 eV were 0.3 off and the worst 1.2."}, "notes": ["Charges from +1 to −1 were calculated, in a supercell of 56 atoms whose images lie 10.0 Å apart. There, at one mean-value k-point, away from Γ, VASP relaxed eleven defect structures with PBEsol, and then, with r²SCAN, the best at each charge that the defect held. A relaxation stops, often at its first step in the second functional, once it is predicted to gain under 4 meV more in the first or 8 meV in the second, and that gain is counted. One that runs out of steps may have up to 50 meV left. The size correction (after Kumagai and Oba) uses a static permittivity of 4.8 to 6.4 by axis.", "This Mg has its usual valence at a charge of +1, so at −1 the last electrons may be trapped on the host's atoms beside it, or lie in its own 3s shell. Only the nearest neighbours are listed, so longer bonds may be left out.", "The remaining notes are on the crystal's structure and ground state.", "r²SCAN puts Cu's and Ag's filled d levels too high, so such a compound's gap is typically 0.6 to 1.1 eV too narrow, and can close."], "caution": "Some of these results are doubtful; see the notes after them.", "values": {"host_band_gap_eV": 3.2, "stable_charges": [1, -1], "transition_levels": [{"charges": "+1/-1", "above_valence_band_eV": 1.43, "below_conduction_band_eV": 1.77}]}, "structure": {"cell": {"a": 3.789, "c": 10.915}, "sites": [["Cu", "2b", "1/3", "2/3", 0], ["C", "2b", "1/3", "2/3", 0.2793], ["N", "2b", "1/3", "2/3", 0.1726], ["S", "2b", "1/3", "2/3", 0.4315]], "relaxed_in": "r²SCAN", "starting_structure": "a calculated one from the Materials Project"}, "ground_state": {"method": "r²SCAN", "program": "our DFT code", "energy_above_hull_meV_per_atom": 286, "magnetic_order": "none"}, "notes_on_the_results": {"notes": ["VASP then ran HSE06 on four of the defect's structures and on the perfect cell, with the atoms held. Those are the states that were stable in r²SCAN or might become so, and the hybrid hasn't tested any other charge. The valence-band top is the perfect cell's highest level, moved by r²SCAN's step from its k-point to the true top, and the gap of 3.2 eV is HSE06's by our DFT code.", "As the Fermi level rises through the gap, the defect's charge goes from +1 to −1. (+1/−1) lies 1.43 eV above the valence-band top and 1.77 eV below the conduction-band bottom. It takes more than one electron at once (negative U), and there the charge 0 lies 0.27 eV higher.", "Counting from the valence-band top, the study from r²SCAN's energies, in the same gap, has (+1/−1) at 1.28 eV.", "At a charge of +1, it has 1 N at 1.96 Å and 3 S at 2.47 Å, where Cu had 1 N at 1.88 Å and 3 S at 2.31 Å. At a charge of −1, it has 1 N at 2.18 Å, 1 C at 2.26 Å and 3 S at 2.35 to 2.59 Å, where Cu had 1 N at 1.88 Å and 3 S at 2.31 Å, and lies 0.8 Å off the site, and one C atom has moved 1.4 Å off its site.", "At a charge of 0, HSE06 leaves a force of 0.7 eV/Å, net of any in the perfect cell, on an atom of a localised state that misses being stable by 0.27 eV, so that state might gain up to some tenths of an eV by relaxing.", "At a charge of −1 at least one starting structure didn't settle, or rearranged the whole cell, and is left out.", "HSE06 often makes so wide a gap too narrow, by a few tenths of an eV or, in the widest, by over 2 eV, so levels may lie further from one edge or both than is given, and one just inside the true gap may be missed."]}, "run_times": {"this_property": ["Our DFT code, r²SCAN single point (8 atoms, 108 k-points): 6 s on 4 vCPUs (Intel Xeon 6975P-C).", "Our DFT code, HSE06 single point with band energies (8 atoms, 108 k-points, bands at 2 k-points): 28 s on 16 vCPUs (AMD EPYC).", "Our DFT code, r²SCAN single point with band energies (8 atoms, 192 k-points, bands at 4 k-points): 6 s on 4 vCPUs (Intel Xeon 6975P-C).", "Our DFT code, r²SCAN DFPT Γ-point phonons, permittivity and Born charges with their ground state (8 atoms, 147 k-points, further k-points of its own for the field's response): 1.9 min on 4 vCPUs (Intel Xeon Platinum 8259CL).", "pydefect, finite-size charge corrections, 18 runs: 2 to 4 s each on 4 vCPUs, summing to 44 s.", "Its runs, timed or not, include those on the perfect crystal, and the semilocal search for the defect's structures."]}}